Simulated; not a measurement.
{"material": "amorphous Sc₀.₈Y₀.₂O₁.₅ on InGaAs₂", "family": "amorphous insulators on silicon, germanium and other cubic channels", "design": {"channel": "InGaAs2", "host": "Sc", "guest": "Y", "share": 0.2, "nitrogen": 0}, "what": "one periodic stack of amorphous Sc₀.₈Y₀.₂O₁.₅ and InGaAs₂(001), with two interfaces", "formula": "Ga24In24Sc48Y12As40O102", "method": "A stack is periodic, with two abrupt interfaces on InGaAs₂(001), and has no native oxide, interlayer, hydrogen or fixed charge. Both of the channel's faces end in Ga and In. The insulator has just enough extra anions to take the electrons of the faces' cut bonds. The channel is an unstrained, ordered cell of eight atoms, and not a random alloy. The insulator was melted and quenched between the faces by the learned potential PET-MAD, with every mass set to 25 u, under restraints that keep the channel whole, its back bonds free of anions, the anions apart and the film unpolarised. Then r²SCAN relaxed it for up to about eight steps at one k-point, with the channel's inner planes held, and lined up the two sides by the potentials at their atoms. The insulator's edges are medians over 6 cells of the glass alone, which PET-MAD quenched and r²SCAN relaxed. They are from PBE0 with 1/ε∞ of exact exchange, in one snapshot of PET-MAD's zero-point and 300 K vibrations. The channel's edges are HSE06's at r²SCAN's lattice, with the valence edge raised as spin–orbit coupling raises r²SCAN's. The code is our DFT code, but for the channel's lattice and spin–orbit shift and the glass's ε∞, which are VASP's.", "check_against_measurements": {"summary": "This method failed its check, against internal photoemission from one group on 12 channels and photoemission from seven groups on silicon. Between channels, a change in the insulator's conduction edge over the channel's valence edge was 0.68 eV off (root mean square), where 0.5 was allowed and predicting no change gives 0.70. A change of insulator was 0.69 eV off for electrons, against 0.64, and 0.87 for holes, against 0.92. Without silica, both were about twice as far off as predicting no change. Against internal photoemission, the conduction edges of insulators other than silica lay 0.5 eV too low on silicon, on average, and 0.5 eV too high on germanium. Barriers for holes were 0.7 eV too high on average, and Al₂O₃'s and HfO₂'s on silicon 0.9 to 2.3 eV too high. Nine of the alloy channels weren't compared, SiGe among them. The channel's gap, which the barrier for electrons subtracts, is unchecked, as are the density, the permittivity and the bonds.", "properties": {}}, "caveats": ["The potential feels no long-range field, and it sets where the ions near the interface end up, and so the interface's dipole. Melting eight pairs again in r²SCAN moved their mean barriers by up to 0.7 eV, and the standard errors leave that out.", "A stack has a gap if r²SCAN gives it over 0.3 eV at its one k-point. The others are averaged in, and the mean is unsound if they are the majority.", "By our own rule, a cell is partly crystallised if its cations' strongest Bragg peak is over half a perfect crystal's. Glassy ones have 0.15 to 0.4 of it, and some lie between.", "The hybrid's gaps of these glasses can miss those of real films by about 2 eV either way. Silica's is 9.9 eV against a measured 8.9 (Afanas'ev and Stesmans, 2000)."], "this_stack": {"electron_barrier_ev": 3.253, "hole_barrier_ev": 2.181, "r2scan_gap_at_one_k_point_ev": 1.511}, "mean_of_all_stacks": {"electron_barrier_ev": 2.884, "hole_barrier_ev": 2.551, "percent_with_a_gap": 100.0}, "partly_crystallised": false, "strongest_bragg_peak_of_the_cations": 0.235, "mean_atom_of_the_channel_faces": {"bonds_to_insulator_anions": 1.938, "bonds_to_insulator_cations": 0.188, "bonds_along_the_face": 0.0, "share_with_under_four_bonds": 0.125}, "largest_force_left_ev_angstrom": 0.055, "quench_ps": 13.8, "structure_from_learned_potential": {"lattice_angstrom": [[11.782, 0.0, 0.0], [0.0, 11.782, 0.0], [0.0, 0.0, 34.2]], "sites_fractional": [["Ga", 0.0067, 0.0463, 0.4326], ["In", 0.2514, 0.23, 0.4345], ["Ga", 0.0065, 0.5028, 0.4173], ["In", 0.2006, 0.7181, 0.4338], ["Ga", 0.5278, 0.9962, 0.4309], ["In", 0.7908, 0.3223, 0.4315], ["Ga", 0.535, 0.5234, 0.4268], ["In", 0.7572, 0.7467, 0.433], ["As", 0.1344, 0.3687, 0.3864], ["As", 0.3976, 0.1212, 0.3899], ["As", 0.1082, 0.8858, 0.3936], ["As", 0.3842, 0.6385, 0.3909], ["As", 0.6252, 0.3837, 0.3852], ["As", 0.886, 0.1541, 0.3884], ["As", 0.6351, 0.8767, 0.3865], ["As", 0.8875, 0.6372, 0.3836], ["Ga", 0.0086, 0.2571, 0.3431], ["In", 0.2546, 0.0005, 0.3468], ["Ga", 0.0051, 0.7611, 0.3439], ["In", 0.2605, 0.5074, 0.3449], ["Ga", 0.5008, 0.2497, 0.3447], ["In", 0.7599, 0.012, 0.3449], ["Ga", 0.5033, 0.756, 0.3454], ["In", 0.7558, 0.5082, 0.3417], ["As", 0.1151, 0.125, 0.3014], ["As", 0.385, 0.375, 0.3014], ["As", 0.1151, 0.625, 0.3014], ["As", 0.385, 0.875, 0.3014], ["As", 0.6151, 0.125, 0.3014], ["As", 0.885, 0.375, 0.3014], ["As", 0.6151, 0.625, 0.3014], ["As", 0.885, 0.875, 0.3014], ["Ga", 0.0, 0.0, 0.2584], ["In", 0.25, 0.25, 0.2584], ["Ga", 0.0, 0.5, 0.2584], ["In", 0.25, 0.75, 0.2584], ["Ga", 0.5, 0.0, 0.2584], ["In", 0.75, 0.25, 0.2584], ["Ga", 0.5, 0.5, 0.2584], ["In", 0.75, 0.75, 0.2584], ["As", 0.1151, 0.375, 0.2153], ["As", 0.385, 0.125, 0.2153], ["As", 0.1151, 0.875, 0.2153], ["As", 0.385, 0.625, 0.2153], ["As", 0.6151, 0.375, 0.2153], ["As", 0.885, 0.125, 0.2153], ["As", 0.6151, 0.875, 0.2153], ["As", 0.885, 0.625, 0.2153], ["Ga", 0.0, 0.25, 0.1722], ["In", 0.25, 0.0, 0.1722], ["Ga", 0.0, 0.75, 0.1722], ["In", 0.25, 0.5, 0.1722], ["Ga", 0.5, 0.25, 0.1722], ["In", 0.75, 0.0, 0.1722], ["Ga", 0.5, 0.75, 0.1722], ["In", 0.75, 0.5, 0.1722], ["As", 0.1151, 0.125, 0.1292], ["As", 0.385, 0.375, 0.1292], ["As", 0.1151, 0.625, 0.1292], ["As", 0.385, 0.875, 0.1292], ["As", 0.6151, 0.125, 0.1292], ["As", 0.885, 0.375, 0.1292], ["As", 0.6151, 0.625, 0.1292], ["As", 0.885, 0.875, 0.1292], ["Ga", 0.0007, 0.0019, 0.0865], ["In", 0.2564, 0.2476, 0.0835], ["Ga", 0.0015, 0.494, 0.0864], ["In", 0.2564, 0.7443, 0.0874], ["Ga", 0.5041, 0.9986, 0.0851], ["In", 0.7561, 0.2475, 0.0827], ["Ga", 0.4953, 0.4962, 0.0851], ["In", 0.7466, 0.7548, 0.0867], ["As", 0.1256, 0.3911, 0.0389], ["As", 0.3857, 0.1105, 0.0398], ["As", 0.1221, 0.8759, 0.0479], ["As", 0.3794, 0.6198, 0.0408], ["As", 0.6102, 0.37, 0.0403], ["As", 0.8947, 0.1169, 0.0361], ["As", 0.6263, 0.8831, 0.0405], ["As", 0.8786, 0.6177, 0.0447], ["Ga", 0.0605, 0.2172, 0.0075], ["In", 0.2696, 0.9556, 0.9971], ["Ga", 0.998, 0.7522, 0.0107], ["In", 0.2134, 0.5561, 0.9905], ["Ga", 0.5158, 0.2245, 0.9969], ["In", 0.7822, 0.9678, 0.9893], ["Ga", 0.505, 0.7489, 0.0031], ["In", 0.6982, 0.5484, 0.0073], ["O", 0.7287, 0.4861, 0.61], ["O", 0.3326, 0.7738, 0.8778], ["O", 0.183, 0.9855, 0.6095], ["Sc", 0.536, 0.3135, 0.4925], ["O", 0.0875, 0.5901, 0.4538], ["Sc", 0.7434, 0.707, 0.5328], ["O", 0.5371, 0.8876, 0.8952], ["Y", 0.4566, 0.5499, 0.8098], ["O", 0.7232, 0.9571, 0.9337], ["Sc", 0.723, 0.8334, 0.8905], ["Sc", 0.3922, 0.5535, 0.7128], ["O", 0.9726, 0.7654, 0.8152], ["O", 0.7573, 0.6759, 0.871], ["Sc", 0.7206, 0.9089, 0.5943], ["O", 0.7076, 0.2814, 0.4835], ["Sc", 0.2952, 0.308, 0.7565], ["O", 0.2988, 0.848, 0.7982], ["O", 0.3176, 0.038, 0.53], ["O", 0.8139, 0.791, 0.4876], ["O", 0.4874, 0.4613, 0.472], ["O", 0.5906, 0.3945, 0.543], ["O", 0.5316, 0.1839, 0.7938], ["O", 0.6665, 0.7822, 0.7242], ["Y", 0.7972, 0.3897, 0.5483], ["O", 0.8512, 0.2992, 0.6698], ["O", 0.1429, 0.1689, 0.6841], ["O", 0.7219, 0.8295, 0.6502], ["O", 0.2148, 0.6118, 0.8169], ["O", 0.9021, 0.0195, 0.4721], ["Sc", 0.3055, 0.178, 0.9401], ["Sc", 0.4217, 0.1851, 0.8433], ["O", 0.9304, 0.7612, 0.7019], ["O", 0.7486, 0.253, 0.5894], ["Sc", 0.2738, 0.0712, 0.6967], ["O", 0.1222, 0.7161, 0.6293], ["Sc", 0.0376, 0.6433, 0.6763], ["Sc", 0.3741, 0.8834, 0.9207], ["O", 0.6123, 0.0651, 0.4713], ["O", 0.9934, 0.1554, 0.6226], ["O", 0.8146, 0.1054, 0.8118], ["O", 0.2644, 0.5038, 0.9354], ["O", 0.3547, 0.4104, 0.6836], ["Sc", 0.8316, 0.1065, 0.7535], ["Y", 0.6131, 0.3358, 0.7575], ["O", 0.0837, 0.8084, 0.5378], ["Sc", 0.2405, 0.6932, 0.5398], ["O", 0.3384, 0.478, 0.7646], ["O", 0.3361, 0.2648, 0.8903], ["O", 0.674, 0.1464, 0.735], ["O", 0.5014, 0.1851, 0.5397], ["O", 0.52, 0.9797, 0.6906], ["O", 0.578, 0.1337, 0.8708], ["Y", 0.4986, 0.9929, 0.5201], ["Sc", 0.9052, 0.4084, 0.7249], ["O", 0.8826, 0.2172, 0.5274], ["Y", 0.7121, 0.1666, 0.6687], ["Sc", 0.0121, 0.5121, 0.5014], ["O", 0.9591, 0.4133, 0.5835], ["Sc", 0.1788, 0.411, 0.6799], ["Sc", 0.3901, 0.407, 0.9155], ["Y", 0.7506, 0.5364, 0.8223], ["O", 0.6195, 0.1414, 0.9711], ["O", 0.0146, 0.4677, 0.6745], ["O", 0.3192, 0.3798, 0.5543], ["Sc", 0.1506, 0.7792, 0.8172], ["O", 0.2354, 0.9049, 0.6867], ["O", 0.5637, 0.9542, 0.7855], ["O", 0.6032, 0.656, 0.9759], ["O", 0.0917, 0.7129, 0.8835], ["Sc", 0.9234, 0.9047, 0.5213], ["O", 0.3641, 0.2507, 0.4798], ["Sc", 0.4708, 0.0101, 0.6349], ["Sc", 0.9723, 0.1748, 0.682], ["O", 0.132, 0.7426, 0.7575], ["Y", 0.456, 0.8539, 0.835], ["Y", 0.4691, 0.7241, 0.4802], ["O", 0.3407, 0.1255, 0.644], ["O", 0.3009, 0.8229, 0.5711], ["O", 0.9081, 0.4376, 0.4541], ["Sc", 0.945, 0.7175, 0.7597], ["Y", 0.9138, 0.9436, 0.8279], ["O", 0.3947, 0.2026, 0.7196], ["Sc", 0.7692, 0.1102, 0.4952], ["O", 0.7794, 0.0083, 0.542], ["O", 0.8358, 0.9098, 0.7626], ["O", 0.3698, 0.0264, 0.8455], ["Sc", 0.2519, 0.0273, 0.8043], ["O", 0.5631, 0.8037, 0.5247], ["Y", 0.9964, 0.6806, 0.5797], ["Sc", 0.4497, 0.4706, 0.5664], ["O", 0.2063, 0.5792, 0.7016], ["O", 0.4095, 0.6317, 0.5534], ["O", 0.1647, 0.2069, 0.5591], ["Sc", 0.6519, 0.0725, 0.823], ["Sc", 0.5808, 0.0517, 0.9225], ["O", 0.1781, 0.3403, 0.6251], ["Sc", 0.1607, 0.5517, 0.7606], ["Sc", 0.6928, 0.597, 0.7289], ["Sc", 0.7374, 0.6622, 0.6345], ["O", 0.4043, 0.5075, 0.8697], ["O", 0.5492, 0.9492, 0.5844], ["O", 0.2079, 0.9283, 0.9399], ["O", 0.6191, 0.6436, 0.4501], ["Sc", 0.5046, 0.0682, 0.7457], ["O", 0.3242, 0.0064, 0.7491], ["O", 0.4284, 0.8292, 0.6362], ["O", 0.1534, 0.3757, 0.7381], ["O", 0.413, 0.2967, 0.9631], ["O", 0.773, 0.5221, 0.6849], ["O", 0.1619, 0.1661, 0.9732], ["O", 0.9293, 0.2378, 0.7379], ["Sc", 0.0458, 0.189, 0.5142], ["O", 0.3943, 0.8269, 0.9759], ["O", 0.7681, 0.4374, 0.7587], ["O", 0.8508, 0.8029, 0.5659], ["O", 0.1022, 0.9605, 0.8197], ["O", 0.5001, 0.3853, 0.6168], ["O", 0.2841, 0.7187, 0.486], ["O", 0.5551, 0.1607, 0.6327], ["O", 0.0216, 0.0324, 0.5426], ["Sc", 0.533, 0.7949, 0.6854], ["O", 0.8618, 0.575, 0.5307], ["Sc", 0.139, 0.3885, 0.5693], ["O", 0.4062, 0.7302, 0.719], ["Sc", 0.8718, 0.1267, 0.5826], ["O", 0.0734, 0.3619, 0.5121], ["Sc", 0.4391, 0.2715, 0.6649], ["O", 0.5473, 0.5138, 0.7373], ["O", 0.779, 0.6674, 0.7763], ["Sc", 0.8099, 0.8774, 0.701], ["O", 0.9208, 0.8504, 0.9776], ["O", 0.4088, 0.0501, 0.9368], ["Y", 0.2485, 0.613, 0.8805], ["O", 0.5537, 0.7112, 0.8084], ["O", 0.9916, 0.5588, 0.7455], ["O", 0.7734, 0.0433, 0.6209], ["O", 0.5913, 0.4314, 0.8138], ["O", 0.1121, 0.1379, 0.4596], ["O", 0.288, 0.2046, 0.8021], ["O", 0.7189, 0.9067, 0.8376], ["Sc", 0.8861, 0.4422, 0.6352], ["Sc", 0.5835, 0.2575, 0.5849], ["O", 0.9056, 0.8589, 0.8867], ["O", 0.5964, 0.3189, 0.6877], ["O", 0.6512, 0.7152, 0.5861], ["Sc", 0.1626, 0.164, 0.6206], ["Sc", 0.1818, 0.9562, 0.5533], ["Sc", 0.9308, 0.6752, 0.8635], ["Sc", 0.4849, 0.7745, 0.5803], ["Sc", 0.6213, 0.4595, 0.6555], ["Sc", 0.3259, 0.2104, 0.534], ["O", 0.8601, 0.0481, 0.6961], ["O", 0.0976, 0.686, 0.9742], ["O", 0.9079, 0.627, 0.6318], ["O", 0.4474, 0.9005, 0.463], ["Sc", 0.2418, 0.8398, 0.632], ["O", 0.1208, 0.5669, 0.5479], ["Y", 0.0514, 0.8352, 0.9294], ["O", 0.9171, 0.5259, 0.8416], ["Sc", 0.6817, 0.8164, 0.7841], ["Sc", 0.2782, 0.8289, 0.7382], ["O", 0.5801, 0.6269, 0.666]]}, "structure_after_r2scan": {"lattice_angstrom": [[11.782, 0.0, 0.0], [0.0, 11.782, 0.0], [0.0, 0.0, 34.2]], "sites_fractional": [["Ga", 0.9938, 0.0369, 0.4343], ["In", 0.2363, 0.2189, 0.436], ["Ga", 0.9935, 0.4949, 0.4176], ["In", 0.1878, 0.7049, 0.4347], ["Ga", 0.5123, 0.9809, 0.4331], ["In", 0.777, 0.3091, 0.4325], ["Ga", 0.5252, 0.5124, 0.4275], ["In", 0.7434, 0.7363, 0.4344], ["As", 0.1257, 0.3628, 0.3876], ["As", 0.3897, 0.1162, 0.3915], ["As", 0.1003, 0.8779, 0.3949], ["As", 0.3763, 0.6326, 0.3914], ["As", 0.6179, 0.3771, 0.3849], ["As", 0.8798, 0.1478, 0.3887], ["As", 0.626, 0.87, 0.3875], ["As", 0.8798, 0.6341, 0.3842], ["Ga", 0.0034, 0.2522, 0.3434], ["In", 0.2489, 0.9949, 0.348], ["Ga", 0.0007, 0.757, 0.3444], ["In", 0.2543, 0.5007, 0.3456], ["Ga", 0.4949, 0.2443, 0.3453], ["In", 0.7539, 0.0055, 0.3459], ["Ga", 0.4975, 0.7504, 0.3459], ["In", 0.7503, 0.5025, 0.3424], ["As", 0.1151, 0.125, 0.3014], ["As", 0.385, 0.375, 0.3014], ["As", 0.1151, 0.625, 0.3014], ["As", 0.385, 0.875, 0.3014], ["As", 0.6151, 0.125, 0.3014], ["As", 0.885, 0.375, 0.3014], ["As", 0.6151, 0.625, 0.3014], ["As", 0.885, 0.875, 0.3014], ["Ga", 0.0, 0.0, 0.2584], ["In", 0.25, 0.25, 0.2584], ["Ga", 0.0, 0.5, 0.2584], ["In", 0.25, 0.75, 0.2584], ["Ga", 0.5, 0.0, 0.2584], ["In", 0.75, 0.25, 0.2584], ["Ga", 0.5, 0.5, 0.2584], ["In", 0.75, 0.75, 0.2584], ["As", 0.1151, 0.375, 0.2153], ["As", 0.385, 0.125, 0.2153], ["As", 0.1151, 0.875, 0.2153], ["As", 0.385, 0.625, 0.2153], ["As", 0.6151, 0.375, 0.2153], ["As", 0.885, 0.125, 0.2153], ["As", 0.6151, 0.875, 0.2153], ["As", 0.885, 0.625, 0.2153], ["Ga", 0.0, 0.25, 0.1722], ["In", 0.25, 0.0, 0.1722], ["Ga", 0.0, 0.75, 0.1722], ["In", 0.25, 0.5, 0.1722], ["Ga", 0.5, 0.25, 0.1722], ["In", 0.75, 0.0, 0.1722], ["Ga", 0.5, 0.75, 0.1722], ["In", 0.75, 0.5, 0.1722], ["As", 0.1151, 0.125, 0.1292], ["As", 0.385, 0.375, 0.1292], ["As", 0.1151, 0.625, 0.1292], ["As", 0.385, 0.875, 0.1292], ["As", 0.6151, 0.125, 0.1292], ["As", 0.885, 0.375, 0.1292], ["As", 0.6151, 0.625, 0.1292], ["As", 0.885, 0.875, 0.1292], ["Ga", 0.9999, 0.0013, 0.0864], ["In", 0.2562, 0.2482, 0.0837], ["Ga", 0.0007, 0.4942, 0.0863], ["In", 0.2559, 0.7449, 0.0872], ["Ga", 0.503, 0.9992, 0.0856], ["In", 0.7549, 0.2481, 0.0824], ["Ga", 0.4957, 0.4953, 0.0849], ["In", 0.747, 0.7539, 0.0865], ["As", 0.1243, 0.3894, 0.0392], ["As", 0.383, 0.1094, 0.0413], ["As", 0.1209, 0.8764, 0.0481], ["As", 0.3767, 0.6164, 0.0412], ["As", 0.6079, 0.3691, 0.0397], ["As", 0.89, 0.1138, 0.0367], ["As", 0.6226, 0.8824, 0.0417], ["As", 0.8773, 0.6163, 0.0445], ["Ga", 0.0584, 0.2122, 0.01], ["In", 0.2606, 0.9639, 0.9962], ["Ga", 0.9952, 0.754, 0.0112], ["In", 0.2088, 0.5561, 0.9908], ["Ga", 0.5121, 0.2188, 0.9972], ["In", 0.773, 0.9662, 0.9894], ["Ga", 0.4987, 0.7504, 0.0045], ["In", 0.6946, 0.5499, 0.0071], ["O", 0.7097, 0.4657, 0.6107], ["O", 0.3196, 0.7597, 0.8817], ["O", 0.1624, 0.9682, 0.6106], ["Sc", 0.5186, 0.2974, 0.4937], ["O", 0.0735, 0.5788, 0.4551], ["Sc", 0.7211, 0.69, 0.5339], ["O", 0.5207, 0.8804, 0.8968], ["Y", 0.4411, 0.5314, 0.8077], ["O", 0.7083, 0.9463, 0.9351], ["Sc", 0.7027, 0.8208, 0.8925], ["Sc", 0.3766, 0.5383, 0.7107], ["O", 0.949, 0.7505, 0.8173], ["O", 0.7379, 0.6624, 0.8746], ["Sc", 0.6991, 0.8911, 0.5957], ["O", 0.687, 0.2622, 0.4821], ["Sc", 0.2722, 0.2933, 0.7537], ["O", 0.275, 0.8349, 0.8017], ["O", 0.2963, 0.0212, 0.531], ["O", 0.7974, 0.7769, 0.4897], ["O", 0.4751, 0.4474, 0.472], ["O", 0.5695, 0.3744, 0.5448], ["O", 0.5161, 0.1668, 0.7949], ["O", 0.6406, 0.7559, 0.7252], ["Y", 0.7796, 0.376, 0.5538], ["O", 0.8398, 0.2823, 0.6754], ["O", 0.1243, 0.1439, 0.6857], ["O", 0.7, 0.8064, 0.651], ["O", 0.1978, 0.6001, 0.8186], ["O", 0.8888, 0.011, 0.474], ["Sc", 0.299, 0.1736, 0.9408], ["Sc", 0.4023, 0.1733, 0.8426], ["O", 0.9075, 0.7354, 0.7047], ["O", 0.7282, 0.235, 0.5948], ["Sc", 0.2573, 0.0482, 0.6977], ["O", 0.1024, 0.7001, 0.6291], ["Sc", 0.0209, 0.631, 0.6764], ["Sc", 0.3602, 0.8742, 0.9225], ["O", 0.5933, 0.0463, 0.4746], ["O", 0.972, 0.1358, 0.6252], ["O", 0.7897, 0.0867, 0.8123], ["O", 0.2583, 0.4954, 0.9368], ["O", 0.3256, 0.3801, 0.6904], ["Sc", 0.8061, 0.0799, 0.754], ["Y", 0.6, 0.3176, 0.7582], ["O", 0.0611, 0.7923, 0.5385], ["Sc", 0.2223, 0.6741, 0.5407], ["O", 0.3134, 0.4581, 0.766], ["O", 0.3239, 0.2566, 0.8908], ["O", 0.6514, 0.1293, 0.734], ["O", 0.4808, 0.1652, 0.5417], ["O", 0.486, 0.9555, 0.6933], ["O", 0.5581, 0.1219, 0.8727], ["Y", 0.4772, 0.9741, 0.5222], ["Sc", 0.9168, 0.3768, 0.7333], ["O", 0.8577, 0.2014, 0.5305], ["Y", 0.6961, 0.1557, 0.6687], ["Sc", 0.9915, 0.4976, 0.5016], ["O", 0.9389, 0.3939, 0.5885], ["Sc", 0.1547, 0.3988, 0.6809], ["Sc", 0.3821, 0.399, 0.9148], ["Y", 0.7305, 0.524, 0.8281], ["O", 0.6152, 0.1311, 0.9731], ["O", 0.9875, 0.4571, 0.6804], ["O", 0.297, 0.3626, 0.5551], ["Sc", 0.1266, 0.7655, 0.8199], ["O", 0.2161, 0.8825, 0.6881], ["O", 0.541, 0.9365, 0.7874], ["O", 0.6018, 0.6627, 0.9772], ["O", 0.0776, 0.705, 0.8832], ["Sc", 0.9029, 0.8885, 0.5234], ["O", 0.3479, 0.237, 0.4816], ["Sc", 0.4509, 0.9906, 0.6367], ["Sc", 0.9543, 0.1471, 0.6848], ["O", 0.1097, 0.7252, 0.7597], ["Y", 0.4341, 0.8388, 0.8365], ["Y", 0.4529, 0.7057, 0.4817], ["O", 0.3206, 0.1064, 0.6447], ["O", 0.28, 0.8052, 0.5717], ["O", 0.8931, 0.4279, 0.4532], ["Sc", 0.9258, 0.693, 0.7628], ["Y", 0.8908, 0.9282, 0.8292], ["O", 0.378, 0.1784, 0.7205], ["Sc", 0.7499, 0.0947, 0.4968], ["O", 0.7596, 0.9903, 0.5436], ["O", 0.8083, 0.8914, 0.7632], ["O", 0.3496, 0.0147, 0.8471], ["Sc", 0.229, 0.0143, 0.8063], ["O", 0.5466, 0.7847, 0.5263], ["Y", 0.9771, 0.6632, 0.5797], ["Sc", 0.4276, 0.4517, 0.5675], ["O", 0.1851, 0.5642, 0.7013], ["O", 0.3881, 0.6134, 0.5541], ["O", 0.1427, 0.1918, 0.5606], ["Sc", 0.6291, 0.0543, 0.8251], ["Sc", 0.5664, 0.0417, 0.9241], ["O", 0.1546, 0.3244, 0.6271], ["Sc", 0.1471, 0.5395, 0.7632], ["Sc", 0.6772, 0.573, 0.7338], ["Sc", 0.7291, 0.6435, 0.6337], ["O", 0.3904, 0.4968, 0.8691], ["O", 0.5283, 0.9284, 0.5861], ["O", 0.1951, 0.9231, 0.9403], ["O", 0.6076, 0.6318, 0.4519], ["Sc", 0.4835, 0.051, 0.7469], ["O", 0.2983, 0.9887, 0.7514], ["O", 0.4055, 0.8109, 0.6372], ["O", 0.1205, 0.3572, 0.7384], ["O", 0.4123, 0.2893, 0.9622], ["O", 0.725, 0.5342, 0.6804], ["O", 0.1638, 0.1523, 0.9785], ["O", 0.9185, 0.2028, 0.7419], ["Sc", 0.0217, 0.172, 0.5162], ["O", 0.3845, 0.8256, 0.9785], ["O", 0.7573, 0.4176, 0.7549], ["O", 0.828, 0.7835, 0.5681], ["O", 0.0795, 0.945, 0.8231], ["O", 0.4726, 0.3638, 0.6177], ["O", 0.2683, 0.7024, 0.4871], ["O", 0.5355, 0.1411, 0.6354], ["O", 1.0, 0.0167, 0.5455], ["Sc", 0.4992, 0.7692, 0.6882], ["O", 0.8431, 0.5577, 0.5325], ["Sc", 0.116, 0.3709, 0.571], ["O", 0.3801, 0.7112, 0.7253], ["Sc", 0.851, 0.1077, 0.5848], ["O", 0.0441, 0.3458, 0.5145], ["Sc", 0.4176, 0.2511, 0.6668], ["O", 0.5265, 0.4978, 0.7423], ["O", 0.7592, 0.649, 0.7803], ["Sc", 0.7854, 0.8526, 0.7022], ["O", 0.9159, 0.8514, 0.9785], ["O", 0.3965, 0.042, 0.9414], ["Y", 0.2342, 0.6004, 0.8813], ["O", 0.5334, 0.6952, 0.8109], ["O", 0.9767, 0.5341, 0.7558], ["O", 0.7521, 0.0236, 0.6226], ["O", 0.5796, 0.4148, 0.815], ["O", 0.0975, 0.1283, 0.4617], ["O", 0.2719, 0.1906, 0.8011], ["O", 0.698, 0.8884, 0.839], ["Sc", 0.864, 0.4225, 0.64], ["Sc", 0.5624, 0.2383, 0.587], ["O", 0.8859, 0.8455, 0.8886], ["O", 0.5755, 0.3098, 0.688], ["O", 0.6277, 0.6888, 0.5871], ["Sc", 0.1414, 0.1453, 0.6224], ["Sc", 0.1613, 0.9377, 0.5544], ["Sc", 0.9123, 0.6634, 0.867], ["Sc", 0.4651, 0.7533, 0.5823], ["Sc", 0.5871, 0.45, 0.655], ["Sc", 0.3056, 0.1932, 0.5354], ["O", 0.8359, 0.0242, 0.6967], ["O", 0.0911, 0.6832, 0.9745], ["O", 0.8938, 0.6076, 0.6326], ["O", 0.4311, 0.8826, 0.4639], ["Sc", 0.2226, 0.8225, 0.6327], ["O", 0.1002, 0.549, 0.5486], ["Y", 0.0401, 0.8309, 0.9284], ["O", 0.8959, 0.5116, 0.8483], ["Sc", 0.6579, 0.7986, 0.7851], ["Sc", 0.2539, 0.8136, 0.7413], ["O", 0.4956, 0.5932, 0.6678]]}, "definitions": "The barrier for holes is the channel's valence edge less the insulator's, and that for electrons is the insulator's conduction edge less the channel's. By our own rule, the glass's valence edge passes over one filled level for every 20 anions, which in oxides usually puts it 0.2 to 0.7 eV under the highest, and with nitrogen can put it further. Its conduction edge passes over up to as many empty levels that are spread over fewer than ten atoms.", "run_times": ["r²SCAN and HSE06 on the channel's crystal in our DFT code (8 atoms): 279 s on 16 vCPUs (AMD EPYC).", "melt, quench and vibrations of the glass with PET-MAD, 6 runs (100 atoms): 1,062 to 2,041 s each on 4 vCPUs (AMD EPYC, Intel Xeon).", "r²SCAN relaxation of the glass in our DFT code, 6 runs (100 atoms): 71 to 405 s each on 16 vCPUs (AMD EPYC, Intel Xeon).", "levels of the glass in our DFT code, once with HSE06 and twice with dielectric-dependent PBE0, 6 runs (100 atoms): 217 to 459 s each on 16 vCPUs (AMD EPYC, Intel Xeon).", "melt and quench of the insulator on the channel with PET-MAD, 10 runs (250 atoms): 659 to 1,429 s each on 16 vCPUs (AMD EPYC, Intel Xeon).", "r²SCAN relaxation of the stack in our DFT code, 10 runs (250 atoms): 231 to 443 s each on 16 vCPUs (AMD EPYC, Intel Xeon)."]}